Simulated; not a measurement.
{"material": "ZnO with Mn on 8.33% of the cation sites, stress-free", "wanted": "its permittivity, stiffness and piezoelectric constants", "series": ["ZnO with 4 X on cation sites, in a cell of 48 formula units, stress-free: the element X changes", "ZnO with n Mn on cation sites, in a cell of 48 formula units, stress-free: the number n changes"], "method": "Plane-wave PAW DFT in our DFT code, at 0 K, in a neutral periodic cell of 48 formula units, Zn44Mn4O48, with a smooth cutoff centred at 570 eV (510 in HSE06). Structures were searched with the learned potential PET-MAD, and relaxed on the forces of r²SCAN+rVV10. The cations are in one fixed quasi-random arrangement. The cell's a and c are relaxed, and it keeps its hexagonal shape. The moments of Mn start high and parallel, and there is no Hubbard U. Values in r²SCAN, PBEsol, LDA and HSE06 are each relaxed again in that functional, on its own lattice. Gaps are between the last filled and the first empty level on four k-points that include Γ, after a search for lower electronic states. Optical permittivities and Born charges are by perturbation theory, on k-points that our DFT code refines. The ions' harmonic response, the stiffness and the Berry phases are by finite differences on a shifted 2×2×2 k-mesh, and in HSE06 on those four points.", "definitions": "Permittivities are relative and at fixed strain, stiffnesses are at fixed field, and piezoelectric constants are the proper ones. All are those of one domain, with no part from moving walls, hopping defects or a change of phase. Axis 3 is c, from a cation to the anion that it bonds along c, and the tensors are averaged about it. d33f = e33/C33 and e31f = e31 − e33·C13/C33 are a clamped film's, kt² = e33²/(e33² + ε₀·ε33·C33), and the sound speed is the longitudinal one at open circuit. The effective polar frequency is that at which one vibration with all the Born charges' strength would give the ions' part of the permittivity. The shifts are means along axis 3, for a field or a strain along it, and linearity is tested only there. Coordinations are Hoppe's effective ones.", "known_errors": ["Mean errors of r²SCAN+rVV10 against measurements at room temperature, with marks that were set beforehand: undoped wurtzites' stiffness, 5% on 15 values (mark 10%); undoped wurtzites' piezoelectric constants, 17% on 6 values (mark 20%); undoped wurtzites' static permittivity, 8% on 5 values (mark 15%); d33 in wurtzite alloys other than AlScN, 57% on 4 values (mark 30%), which misses; their gain in d33, 37% on 6 changes with doping (mark 50%); wurtzites' optical permittivity, 12% on 11 values (mark 10%) and 37% on 5 changes with doping (mark 50%), which misses.", "For ZnO and its alloys alone, the sizes were off by these amounts: static permittivity +12 to +18% (2 values); constants e +9 to +43% (3 values); constants d +71 to +122% (2 values); stiffness −19 to +14% (5 values); optical permittivity +13 to +20% (7 values).", "Most alloys' measured values are films' or resonators', and laboratories differ by up to about half, so that error may not all be the method's. Strained films, GaN's piezoelectric constants and hosts other than AlN, GaN and ZnO weren't checked against measurements.", "Against denser k-meshes, in three alloys, the semilocal permittivities, stiffnesses and e33 moved by 0.2% at most, and the shears' e by under 2%.", "In 8 polar cells VASP, along our DFT code's patterns of shifts, differed on average by 12.6% in the ions' part of ε33, 1.2% in e33 and 0.3% in C33.", "In 12 nitride alloys, the standard deviation between two or three quasi-random arrangements was 0 to 8% in e33, 1 to 12% in d33f and 0 to 5% in ε33."], "phases": {"wurtzite": {"static_permittivity_33": {"HSE06": 9.12}, "static_permittivity_11": {"HSE06": 8.17}, "optical_permittivity_33": {"HSE06": 3.81}, "optical_permittivity_11": {"HSE06": 3.75}, "e33_C_per_m2": {"HSE06": 1.17}, "e31_C_per_m2": {"HSE06": -0.57}, "e15_C_per_m2": {"HSE06": -0.43}, "d33_pm_per_V": {"HSE06": 10.6}, "d31_pm_per_V": {"HSE06": -5.1}, "d15_pm_per_V": {"HSE06": -10.5}, "d33f_pm_per_V": {"HSE06": 5.51}, "e31f_C_per_m2": {"HSE06": -1.15}, "thickness_coupling_kt2_percent": {"HSE06": 7.4}, "C33_GPa": {"HSE06": 212}, "C11_GPa": {"HSE06": 207}, "C12_GPa": {"HSE06": 120}, "C13_GPa": {"HSE06": 105}, "C44_GPa": {"HSE06": 41}, "sound_speed_along_c_km_per_s": {"HSE06": 6.42}, "gap_eV": {"r²SCAN+rVV10": 0.07, "r²SCAN": 0.12, "PBEsol": 0.0, "LDA": 0.0, "HSE06": 1.64}, "lattice_constants_A": {"r²SCAN+rVV10": [3.236, 5.211], "r²SCAN": [3.246, 5.227], "PBEsol": [3.237, 5.229], "LDA": [3.194, 5.169], "HSE06": [3.261, 5.235]}, "no_value": {"r²SCAN+rVV10": "Its gap is under 0.3 eV, so no response was calculated.", "r²SCAN": "Its gap is under 0.3 eV, so no response was calculated.", "PBEsol": "Its gap is under 0.3 eV, so no response was calculated.", "LDA": "Its gap is under 0.3 eV, so no response was calculated."}, "what_explains_them_in_r²SCAN+rVV10": {"c_over_a": 1.61, "mean_u": 0.3797, "least_and_most_buckling_of_a_column_A": [0.59, 0.64], "volume_per_cation_site_A3": 23.64, "density_g_per_cm3": 5.656, "by_element": {"Zn": {"coordination": 4.0, "bond_A": 1.968, "bader_charge_e": 1.29}, "Mn": {"coordination": 4.0, "bond_A": 2.031, "bader_charge_e": 1.43}, "O": {"coordination": 4.0, "bond_A": 1.972, "bader_charge_e": -1.3}}, "moment_muB": 20.0}}}, "changes": {"from": "ZnO, stress-free", "the wurtzite phase's static permittivity along c": {"HSE06": 0.08, "methods_agree_on_the_sign": "only one method"}, "the wurtzite phase's e33, in C/m²": {"HSE06": 0.01, "methods_agree_on_the_sign": "only one method"}, "the wurtzite phase's d33 with its plane clamped, in pm/V": {"HSE06": 0.21, "methods_agree_on_the_sign": "only one method"}, "the wurtzite phase's thickness coupling kt², in %": {"HSE06": 0.3, "methods_agree_on_the_sign": "only one method"}, "the wurtzite phase's C33, in GPa": {"HSE06": -7, "methods_agree_on_the_sign": "only one method"}}, "r²SCAN+rVV10_structure_of_the_wurtzite_phase": {"cell_A": [[9.709, 0.0, 0.0], [0.0, 11.211, 0.0], [0.0, 0.0, 10.422]], "fractional_positions": {"Zn": "0.9996 0.0008 0.0000; 0.1662 0.2499 0.9995; 0.0005 0.1669 0.2505; 0.1648 0.4164 0.2483; 0.9985 0.0000 0.5001; 0.1649 0.2504 0.5006; 0.0001 0.1669 0.7497; 0.1656 0.4167 0.7519; 0.9994 0.5003 0.9998; 0.1658 0.7498 0.9998; 0.0005 0.6666 0.2503; 0.1652 0.9162 0.2480; 0.9980 0.4998 0.5004; 0.1645 0.7506 0.4999; 0.0004 0.6661 0.7495; 0.1651 0.9165 0.7519; 0.3330 0.9999 0.0003; 0.5004 0.2486 0.0016; 0.3320 0.1675 0.2488; 0.5007 0.4147 0.2488; 0.5017 0.2486 0.4984; 0.3325 0.1660 0.7514; 0.3324 0.5006 0.0025; 0.4995 0.7503 0.9979; 0.3324 0.6686 0.2488; 0.5001 0.9178 0.2484; 0.5009 0.7511 0.5022; 0.3319 0.6683 0.7511; 0.5007 0.9171 0.7515; 0.6673 0.0002 0.0000; 0.8334 0.2497 0.0000; 0.6676 0.1661 0.2500; 0.8345 0.4148 0.2500; 0.6686 0.9994 0.5000; 0.8334 0.2496 0.5000; 0.6676 0.1649 0.7499; 0.8351 0.4159 0.7504; 0.6679 0.4997 0.0001; 0.8345 0.7508 0.9984; 0.8345 0.9179 0.2498; 0.6693 0.4995 0.5008; 0.8343 0.7505 0.5016; 0.6679 0.6679 0.7500; 0.8342 0.9171 0.7502", "Mn": "0.3328 0.0000 0.4995; 0.5010 0.4153 0.7515; 0.3324 0.5008 0.4963; 0.6668 0.6672 0.2501", "O": "0.0001 0.0014 0.1890; 0.1658 0.2503 0.1886; 0.9995 0.1661 0.4401; 0.1604 0.4148 0.4372; 0.0003 0.0006 0.6897; 0.1669 0.2504 0.6904; 0.9999 0.1669 0.9390; 0.1665 0.4169 0.9414; 0.9990 0.5005 0.1891; 0.1656 0.7498 0.1888; 0.9991 0.6658 0.4399; 0.1610 0.9152 0.4371; 0.0003 0.4998 0.6898; 0.1658 0.7510 0.6895; 0.0001 0.6663 0.9388; 0.1661 0.9167 0.9412; 0.3323 0.0006 0.1903; 0.5003 0.2480 0.1906; 0.3324 0.1718 0.4378; 0.5056 0.4147 0.4387; 0.3326 0.9989 0.6949; 0.5000 0.2442 0.6877; 0.3333 0.1668 0.9408; 0.4994 0.4163 0.9465; 0.3332 0.5003 0.1928; 0.4959 0.7527 0.1866; 0.3334 0.6734 0.4380; 0.5051 0.9153 0.4375; 0.3289 0.5026 0.6922; 0.4998 0.7503 0.6918; 0.3326 0.6665 0.9405; 0.5003 0.9175 0.9407; 0.6675 0.0000 0.1892; 0.8340 0.2489 0.1893; 0.6681 0.1653 0.4394; 0.8336 0.4154 0.4393; 0.6672 0.9987 0.6896; 0.8332 0.2496 0.6897; 0.6668 0.1667 0.9394; 0.8338 0.4161 0.9396; 0.6677 0.4955 0.1888; 0.8382 0.7529 0.1874; 0.6672 0.6666 0.4454; 0.8337 0.9158 0.4392; 0.6718 0.5020 0.6898; 0.8346 0.7509 0.6909; 0.6672 0.6666 0.9403; 0.8335 0.9174 0.9393"}}, "run_times": ["one phase's search with PET-MAD, and its r²SCAN+rVV10 relaxations in our DFT code (96 atoms): 227 s on 4 vCPUs (AMD EPYC).", "one phase's search with PET-MAD, and its r²SCAN+rVV10 relaxations in our DFT code (96 atoms): 139 s on 8 vCPUs (AMD EPYC).", "r²SCAN+rVV10 relaxations and responses to fields and strains, for 1 phase, in our DFT code (96 atoms): 434 s on 8 vCPUs (AMD EPYC).", "the phases relaxed again in r²SCAN, in our DFT code, with steps from PET-MAD (96 atoms): 104 s on 4 vCPUs (AMD EPYC).", "r²SCAN relaxations and responses to fields and strains, for 1 phase, in our DFT code (96 atoms): 397 s on 8 vCPUs (AMD EPYC).", "the phases relaxed again in PBEsol, in our DFT code, with steps from PET-MAD (96 atoms): 77 s on 4 vCPUs (AMD EPYC).", "PBEsol relaxations and responses to fields and strains, for 1 phase, in our DFT code (96 atoms): 166 s on 8 vCPUs (AMD EPYC).", "the phases relaxed again in LDA, in our DFT code, with steps from PET-MAD (96 atoms): 82 s on 4 vCPUs (AMD EPYC).", "LDA relaxations and responses to fields and strains, for 1 phase, in our DFT code (96 atoms): 174 s on 8 vCPUs (AMD EPYC).", "HSE06 relaxations and responses to fields and strains, for 1 phase, in our DFT code (96 atoms): 477 s on one H200."]}